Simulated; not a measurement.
{"formula": "NaLiCrCl6", "space_group": "P312", "property": "relaxed structure and formation energy", "method": {"name": "r²SCAN+U (U = 1 eV on Cr)", "program": "dft", "known_error": "On oxides and halides with a U in our tests, it missed measured formation enthalpies by 0.03 eV per atom and volumes by 1% on average. Its competing phases and elements may have used any of our builds. Put on one zero, their energies agreed within 0.13 meV per atom in nine of ten, but about one magnetic run in fifty ended in another state."}, "notes": ["A learned potential took the relaxation's first steps, and DFT finished it. No distortion of lower symmetry was looked for, except any that an order of spins or orbitals brings, so the crystal may be unstable against one.", "The hull is built from a list of measured and predicted phases of these elements, in the same method. Most of those were relaxed by a learned potential and then loosely by DFT, which in a few left the potential's cell as it was.", "The energies of the metals with a U, and of O₂, F₂ and Cl₂, each have a shift that is fitted to measured formation enthalpies.", "The states at the Fermi level are averaged over about 0.1 eV.", "The formation energy is relative to bcc Na, bcc Li, Cr's fitted energy and Cl₂'s fitted energy.", "Our list of phases has no other structure of this formula, so none was compared.", "r²SCAN+U can choose the wrong magnetic order, or give one to a crystal that really has none."], "caution": "Some of these results are doubtful; see the notes after them.", "values": {"formation_energy_eV_per_atom": -1.465, "energy_above_hull_meV_per_atom": 88, "band_gap_eV": 0.0, "states_at_fermi_level_per_eV_per_atom": 0.6, "unenhanced_sommerfeld_coefficient_mJ_per_K2_per_mol_of_atoms": 1.41, "density_g_per_cm3": 2.45, "volume_Å3_per_atom": 22.17, "magnetic_order": "ferromagnetic", "kind_of_order_is_decided_in_this_method": true, "net_moment_μB_per_formula_unit": 2.0, "dimensions_of_bonding": 3, "is_polar": false, "nearest_neighbours_Å": {"Cr–Cl": 2.33, "Li–Cl": 2.51, "Na–Cl": 2.77}, "neighbours": {"Na": "6 Cl at 2.77 Å [NaCl₆ octahedron, angles 85 to 92°]", "Li": "6 Cl at 2.51 Å [LiCl₆ octahedron, angles 79 to 95°]", "Cr": "6 Cl at 2.33 Å [CrCl₆ octahedron, angles 86 to 93°]", "Cl": "1 Cr at 2.33 Å, 1 Li at 2.51 Å and 1 Na at 2.77 Å"}, "shortest_distances_of_other_pairs_Å": {"Li–Cr": 3.65}, "lowest_mixture_of_other_formulas": [{"formula": "CrCl3", "space_group": "R-3", "share_of_atoms": 0.356, "formation_energy_eV_per_atom": -1.42, "structure_is_from": "the Materials Project"}, {"formula": "Li5CrCl8", "space_group": "Cmmm", "share_of_atoms": 0.311, "formation_energy_eV_per_atom": -1.88, "structure_is_from": "the Materials Project"}, {"formula": "NaCl", "space_group": "Fm-3m", "share_of_atoms": 0.222, "formation_energy_eV_per_atom": -2.086, "structure_is_from": "the Materials Project"}, {"formula": "Cl2", "share_of_atoms": 0.111}], "energy_above_that_mixture_meV_per_atom": 88}, "structure": {"cell": {"a": 6.316, "c": 5.776}, "sites": [["Na", "1a", 0, 0, 0], ["Li", "1d", "1/3", "2/3", 0.5], ["Cr", "1f", "2/3", "1/3", 0.5], ["Cl", "6l", 0.3726, 0.0224, 0.7299]], "relaxed_in": "r²SCAN+U (U = 1 eV on Cr)", "before_relaxation": {"source": "a calculated one from the Alexandria database", "space_group": "P312", "cell": {"a": 6.327, "c": 6.067}, "sites": [["Na", "1a", 0, 0, 0], ["Li", "1d", "1/3", "2/3", 0.5], ["Cr", "1f", "2/3", "1/3", 0.5], ["Cl", "6l", 0.3771, 0.0268, 0.7197]]}}, "notes_on_the_results": {"notes": ["Through its 6 Cl, Na shares corners with 6 Li and 6 Cr. Through its 6 Cl, Li shares edges with 3 Cr, and corners with 6 Na. Through its 6 Cl, Cr shares edges with 3 Li, and corners with 6 Na.", "Occupations of the d shells' natural orbitals, out of 1 for each spin, with U = 1 eV on Cr: Cr, majority 0.95 × 2, 0.84, 0.43 × 2 and minority 0.29 × 2, 0.10 × 3.", "The electrons with a U may settle in several states, and this is the lowest that a search found in this cell.", "The crystal comes out as a metal with its U, which suits insulators: a U favours moments, and an order of charges or orbitals that would open a gap can be missed."]}, "run_times": {"relaxation_and_ground_state": ["The learned potential PET-OMat, first guess at the structure, which DFT may not use (9 atoms): 9 s on 4 vCPUs (Intel Xeon).", "r²SCAN+U single point, 21 runs: from 10 s (9 atoms, 5×5×5 k-mesh, light settings) to 35 s (9 atoms, 4×4×4 k-mesh, spin-polarised) on 4 vCPUs (Intel Xeon), summing to 8.0 min.", "r²SCAN+U single point, 6 runs (spin-polarised): from 10 s (9 atoms, 576 k-points) to 2.1 min (36 atoms, 144 k-points) on 16 vCPUs, summing to 5.1 min.", "r²SCAN+U search for the lowest filling of the orbitals, 2 runs (9 atoms, 3×3×3 k-mesh, spin-polarised, light settings): 19 to 70 s each on 4 vCPUs (Intel Xeon).", "r²SCAN+U relaxation, 2 runs (spin-polarised): 35 s (9 atoms, 6×6×6 k-mesh, 6 steps) and 2.0 min (18 atoms, 108 k-points, 7 steps) on 16 vCPUs (Intel Xeon).", "r²SCAN+U single point with band energies, 2 runs (9 atoms, 576 k-points, spin-polarised): 23 s (bands at 28 k-points) and 28 s (bands at 138 k-points) on 16 vCPUs (Intel Xeon).", "Together these used 2.9 vCPU-hours."]}}